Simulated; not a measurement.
{"formula": "SrSn3S4", "space_group": "Pm", "property": "infrared spectrum", "method": {"name": "r²SCAN+rVV10, from the harmonic vibrations at Γ and the Born charges, with the response to a field in r²SCAN", "program": "dft", "known_error": "In our tests of r²SCAN on 200 measured infrared and Raman lines of 41 crystals, half of the frequencies were within 1.6% and nine in ten within 7%, soft ones worst, but no intensity was compared with a measurement."}, "notes": ["By symmetry, the optical modes are 14A′ + 7A″, seen in both Raman and infrared spectra.", "Only a few kinds of bond are examined in naming a mode's motion, so it may also stretch others.", "The lines are at their harmonic, transverse frequencies. Stability away from Γ wasn't calculated. Intensities are areas, averaged over directions and for a mole of the formula as it's written. A relative one has the largest as 100. Brackets give the direction of the field that is absorbed. Only the main shares of the kinetic energy are given.", "The values leave out spin–orbit coupling."], "caution": "The crystal's structure or ground state is in some doubt; see the notes after the results.", "structure": {"cell": {"a": 4.332, "b": 4.044, "c": 11.374, "beta": 92.04}, "sites": [["Sr", "1a", 0, 0, 0], ["Sn", "1a", 0.2075, 0, 0.5103], ["Sn", "1b", 0.5227, 0.5, 0.7302], ["Sn", "1b", 0.7185, 0.5, 0.2417], ["S", "1a", 0.3308, 0, 0.2518], ["S", "1a", 0.9171, 0, 0.7372], ["S", "1b", 0.4901, 0.5, 0.956], ["S", "1b", 0.8238, 0.5, 0.4628]], "relaxed_in": "r²SCAN+rVV10", "starting_structure": "a calculated one from the Open Quantum Materials Database"}, "values": {"infrared_active_lines": 21, "strongest_line_cm-1": 164, "its_intensity_km_per_mol": 1921, "total_intensity_km_per_mol": 5234, "highest_polar_longitudinal_frequency_cm-1": 313, "lines": [{"frequency_cm-1": 46, "symmetry": "A″ (∥ b)", "relative_intensity": 0, "raman_active": true, "kinetic_energy": "Sn 61%, S 20%, Sr 19%"}, {"frequency_cm-1": 48, "symmetry": "A′ (⊥ b)", "relative_intensity": 0, "raman_active": true, "kinetic_energy": "Sn 47%, Sr 32%, S 21%"}, {"frequency_cm-1": 57, "symmetry": "A′ (⊥ b)", "relative_intensity": 7, "raman_active": true, "kinetic_energy": "Sn 79%, S 16%"}, {"frequency_cm-1": 58, "symmetry": "A″ (∥ b)", "relative_intensity": 0, "raman_active": true, "kinetic_energy": "Sn 84%"}, {"frequency_cm-1": 70, "symmetry": "A″ (∥ b)", "relative_intensity": 0, "raman_active": true, "kinetic_energy": "Sn 49%, Sr 39%"}, {"frequency_cm-1": 73, "symmetry": "A′ (⊥ b)", "relative_intensity": 5, "raman_active": true, "kinetic_energy": "Sn 66%, Sr 21%"}, {"frequency_cm-1": 82, "symmetry": "A′ (⊥ b)", "relative_intensity": 0, "raman_active": true, "kinetic_energy": "Sn 73%, S 18%"}, {"frequency_cm-1": 95, "symmetry": "A′ (⊥ b)", "relative_intensity": 2, "raman_active": true, "kinetic_energy": "Sn 78%"}, {"frequency_cm-1": 123, "symmetry": "A′ (⊥ b)", "relative_intensity": 2, "raman_active": true, "kinetic_energy": "Sr 68%, Sn 28%"}, {"frequency_cm-1": 157, "symmetry": "A′ (⊥ b)", "relative_intensity": 35, "raman_active": true, "kinetic_energy": "S 82%", "motion": "stretches Sn–S"}, {"frequency_cm-1": 164, "symmetry": "A″ (∥ b)", "relative_intensity": 100, "raman_active": true, "kinetic_energy": "S 80%, Sn 19%", "motion": "stretches Sn–S"}, {"frequency_cm-1": 177, "symmetry": "A″ (∥ b)", "relative_intensity": 5, "raman_active": true, "kinetic_energy": "S 83%, Sn 17%", "motion": "stretches Sn–S"}, {"frequency_cm-1": 200, "symmetry": "A′ (⊥ b)", "relative_intensity": 50, "raman_active": true, "kinetic_energy": "S 79%, Sn 16%", "motion": "stretches Sn–S"}, {"frequency_cm-1": 201, "symmetry": "A″ (∥ b)", "relative_intensity": 0, "raman_active": true, "kinetic_energy": "S 90%", "motion": "stretches Sn–S"}, {"frequency_cm-1": 204, "symmetry": "A″ (∥ b)", "relative_intensity": 3, "raman_active": true, "kinetic_energy": "S 84%"}, {"frequency_cm-1": 209, "symmetry": "A′ (⊥ b)", "relative_intensity": 3, "raman_active": true, "kinetic_energy": "S 79%"}, {"frequency_cm-1": 216, "symmetry": "A′ (⊥ b)", "relative_intensity": 16, "raman_active": true, "kinetic_energy": "S 81%, Sn 17%"}, {"frequency_cm-1": 219, "symmetry": "A′ (⊥ b)", "relative_intensity": 10, "raman_active": true, "kinetic_energy": "S 84%, Sn 15%", "motion": "stretches Sn–S"}, {"frequency_cm-1": 228, "symmetry": "A′ (⊥ b)", "relative_intensity": 4, "raman_active": true, "kinetic_energy": "S 90%", "motion": "stretches Sn–S"}, {"frequency_cm-1": 248, "symmetry": "A′ (⊥ b)", "relative_intensity": 24, "raman_active": true, "kinetic_energy": "S 90%", "motion": "stretches Sn–S"}, {"frequency_cm-1": 306, "symmetry": "A′ (⊥ b)", "relative_intensity": 3, "raman_active": true, "kinetic_energy": "S 85%", "motion": "stretches Sn–S"}]}, "ground_state": {"method": "r²SCAN+rVV10", "program": "dft", "energy_above_hull_meV_per_atom": 32, "magnetic_order": "none"}, "notes_on_the_results": {"notes": ["The Born charges, as means over directions and each element's atoms, are 2.83 for Sr, 3.35 for Sn and −3.22 for S. A line's dipole needn't follow from the mean Born charges, since their principal values run from 2.41 to 3.52 for Sr, from 2.14 to 4.33 for Sn and from −4.42 to −2.00 for S.", "The remaining notes are on the crystal's structure and ground state.", "At its size, the gap in r²SCAN+rVV10 is typically 20 to 40% too narrow, by our tests, and can be under half the real one."]}, "run_times": {"this_property": ["r²SCAN+rVV10 finite-difference Γ-point phonons with their ground state (8 atoms, 120 k-points): 2.1 min on 16 vCPUs (AMD EPYC).", "r²SCAN DFPT permittivity and Born charges with their ground state (8 atoms, 120 k-points, 360-point k-mesh for the density and further k-points of its own for the field's response): 6 s on one H100 GPU.", "Together these used 33 vCPU-minutes and 6 s of an H100."]}}